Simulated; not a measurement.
{"material": "amorphous SiO₂/largely crystalline HfO₂ with an oxide layer of 50% Al and 50% Sc", "family": "dipole layers between amorphous silica and largely crystalline hafnia", "design": {"dopant": "Sc", "codopant": "Al", "share": 50}, "added_cations_1e14_per_cm2": {"Al": 3.63, "Sc": 3.63}, "method": "Learned potentials made this structure. NEP89 quenched the two films, and PET-MAD relaxed them, and then, with every mass set to 25 u, melted the middle of the stack at 5000 K, held it at 3200 K for 4.5 ps, cooled it to 1400 K in 9 ps and then to 100 K, and relaxed it. r²SCAN at 500 eV (PAW, Γ point, dipole correction) then relaxed it for up to 12 steps, towards 0.12 eV/Å. Atoms tagged 0 stayed where the potentials put them, and those tagged 2 moved as one body. The undoped stacks' and crystalline oxides' values were calculated beforehand in the DFT code, with the same PAW files. A threshold shift is the vacuum step of a blank, which is the same stack with a layer of HfO₂, less this stack's.", "check_against_measurements": "This method missed its check: for six elements, differences between mean shifts were 0.32 V off, where 0.25 was allowed and predicting no change gives 0.44. That supports a large change's direction, and not its size. The other quantities are unchecked. Measured with Al alone, in other stacks: +40 mV for each 10¹⁴/cm² (Suarez-Segovia et al., IEEE Electron Device Letters), and +0.12 V for 0.56 nm of its oxide (Zheng et al., IEEE Transactions on Electron Devices, 2022). Measured with Sc alone, in other stacks: −0.05 V for a whole film of its oxide, with fixed charge taken out (Adachi et al., ECS Transactions 11(4), 157, 2007).", "limits": "There is no silicon channel, gate metal or fixed charge, and the layer was put at the interface by hand. The potentials have no explicit long-range electrostatics. PET-MAD's energies favour large dipoles more than r²SCAN's do, so it probably exaggerates differences between layers. The slab's free faces can set its gap. The melt's height is fixed by an assumed volume for each oxide, which the added thickness mostly repeats.", "note": "This is one small glass. Its step scatters from glass to glass by 0.6 to 1.2 V, depending on the layer, so only the mean of many is a prediction. A state's shares are as the DFT code divides it among the atoms, and another division would give other shares.", "zero_of_the_shifts": "The blank only adds HfO₂ to HfO₂, which should shift nothing, yet its vacuum step lies 0.26 ± 0.05 V from that of the stack with no layer, for an unknown cause. So the zero of these shifts is unsure by about that much, and those from the blank were mostly more negative than the measured ones. This layer's mean shift is negative from the blank and positive from the stack with no layer, so the calculation doesn't show which way it moves a threshold.", "threshold_shift_of_all_cells_V": {"mean": -0.108, "standard_error": 0.071, "cells": 127, "mean_from_the_stack_with_no_layer": 0.156}, "r2SCAN": {"vacuum_step_hafnia_less_silica_eV": -1.432, "slab_gap_eV": 4.133, "highest_filled_state_shares": {"O": 0.95, "Si": 0.02, "Hf": 0.02, "Sc": 0.01, "Al": 0.0}, "lowest_empty_state_shares": {"O": 0.39, "Si": 0.0, "Hf": 0.61, "Sc": 0.0, "Al": 0.0}, "threshold_shift_V": -0.029, "largest_force_left_eV_per_angstrom": 0.106, "dopants": {"Al": {"effective_coordination_number": 4.01, "oxygen_bond_angstrom": 1.78, "share_of_its_oxygens_on_Si": 0.19, "share_of_its_oxygens_on_Hf": 0.75}, "Sc": {"effective_coordination_number": 5.1, "oxygen_bond_angstrom": 2.081, "share_of_its_oxygens_on_Si": 0.16, "share_of_its_oxygens_on_Hf": 0.74}}, "Si_O_Si_bridges": 44, "oxygens_on_one_Si": 8, "O_O_bonds": 0}, "structure_from_the_learned_potentials": {"cell_angstrom": [10.5, 10.5, 29.0], "elements": "O Si O O O O O O O O O O O Si Si Si O O Si Si O O O O Si Si O Si Si O Si O Si O O O O Si O Si Si O O O Si O O O O O Si O O O O O O O Si O Si O Si O O Si Si Si Si O O O Hf O O Hf Hf O O O O O O O O O O O O Hf O O O Hf O Hf O O O O O O Hf O Hf O O Hf Hf Hf O O Hf O O O Hf Hf O O O O Hf O Hf Hf O Hf O Hf O Hf O O Hf Hf O O O Hf O O O Hf O Sc O Sc Sc O O O O O O O Al Sc O Al O Al Al O", "tags": "01100111000100001100110111110001100100111000001010010110000111100011001111121122222111212221111211212221112211212222112211212122112221122211121211111111111111111111", "positions_angstrom": [[9.02, 7.674, 6.267], [8.869, 9.167, 12.13], [3.08, 6.929, 11.091], [6.569, 7.898, 8.877], [5.704, 0.952, 7.919], [3.325, 8.881, 12.735], [9.408, 8.07, 13.208], [2.566, 1.897, 9.703], [7.184, 9.766, 6.329], [5.627, 4.313, 5.701], [6.888, 3.154, 7.586], [1.318, 3.459, 11.552], [9.786, 10.264, 6.227], [10.114, 6.482, 6.605], [3.222, 9.884, 6.547], [6.782, 3.162, 5.957], [9.772, 10.475, 12.124], [2.259, 6.939, 13.814], [4.653, 4.762, 6.967], [9.652, 3.538, 6.242], [5.849, 6.146, 10.689], [0.801, 5.993, 10.702], [3.261, 10.345, 8.099], [5.883, 2.791, 9.939], [5.994, 5.797, 12.27], [2.229, 6.159, 9.959], [2.264, 9.869, 10.403], [2.171, 6.75, 15.451], [9.175, 4.836, 8.864], [6.327, 1.685, 5.467], [5.993, 0.391, 6.395], [6.976, 10.264, 10.144], [3.146, 10.169, 11.777], [0.166, 2.249, 6.1], [3.303, 5.57, 6.542], [0.674, 7.508, 15.825], [5.41, 5.811, 7.932], [2.508, 6.942, 6.959], [4.728, 10.372, 11.378], [5.564, 2.853, 11.516], [7.684, 8.927, 9.531], [2.224, 7.022, 8.552], [3.272, 8.268, 6.467], [9.987, 6.098, 8.197], [8.67, 9.215, 6.758], [1.891, 0.118, 5.926], [8.573, 8.332, 10.751], [4.352, 3.371, 7.803], [6.37, 1.591, 12.158], [10.084, 5.055, 5.795], [0.534, 0.724, 6.629], [9.599, 4.197, 10.285], [1.067, 7.062, 6.248], [2.389, 0.867, 12.483], [6.271, 4.12, 12.32], [8.748, 9.251, 8.379], [8.274, 3.358, 5.386], [9.363, 3.619, 7.825], [5.638, 2.512, 8.392], [3.972, 3.097, 11.618], [6.314, 0.036, 11.612], [4.693, 6.442, 12.994], [0.171, 4.667, 11.411], [4.597, 10.316, 5.827], [0.81, 0.624, 8.259], [6.348, 6.304, 9.132], [2.659, 3.215, 10.636], [3.329, 7.283, 12.652], [2.168, 0.381, 9.149], [7.698, 5.417, 9.128], [7.25, 9.568, 12.595], [2.794, 4.619, 9.765], [1.892, 10.387, 19.493], [5.64, 1.123, 18.177], [5.342, 3.645, 17.722], [1.854, 0.79, 23.182], [10.398, 2.295, 18.251], [3.53, 8.813, 19.73], [3.603, 7.189, 23.613], [3.603, 9.996, 23.554], [7.102, 9.998, 23.562], [7.105, 1.939, 23.612], [3.604, 4.746, 23.559], [8.417, 1.469, 18.512], [7.198, 6.24, 19.608], [8.845, 9.085, 15.34], [8.844, 4.793, 21.606], [0.04, 8.79, 19.844], [8.853, 7.514, 21.798], [8.853, 0.792, 23.184], [5.352, 10.041, 21.6], [5.828, 8.945, 14.946], [0.127, 0.829, 19.781], [7.016, 2.568, 17.212], [9.523, 6.296, 18.144], [1.854, 6.04, 23.186], [8.16, 4.186, 17.708], [3.289, 7.464, 16.367], [8.843, 10.041, 21.6], [1.485, 2.154, 14.85], [7.102, 4.748, 23.567], [5.353, 4.792, 21.605], [5.355, 0.791, 23.186], [1.877, 1.718, 18.066], [5.439, 4.807, 19.464], [10.185, 0.779, 16.762], [3.604, 1.937, 23.612], [0.104, 3.377, 22.086], [8.185, 4.064, 13.852], [0.47, 7.795, 18.051], [1.851, 4.788, 21.604], [3.754, 0.884, 16.376], [3.606, 8.626, 22.083], [1.854, 2.262, 21.794], [5.354, 7.514, 21.8], [1.851, 10.037, 21.599], [5.404, 10.276, 16.277], [8.755, 4.882, 19.555], [0.102, 9.996, 23.552], [0.105, 7.189, 23.612], [3.84, 3.6, 19.812], [10.295, 3.606, 19.827], [0.104, 8.626, 22.082], [7.07, 9.103, 19.907], [7.104, 3.382, 22.089], [8.921, 10.249, 19.554], [7.105, 7.19, 23.614], [3.604, 3.377, 22.086], [9.55, 2.636, 13.904], [0.539, 3.882, 14.993], [0.106, 1.937, 23.611], [8.852, 6.043, 23.189], [5.356, 2.264, 21.8], [3.623, 0.9, 19.748], [6.875, 7.665, 18.277], [5.355, 6.042, 23.19], [8.854, 2.265, 21.798], [0.103, 4.747, 23.557], [7.133, 3.337, 15.358], [3.873, 2.224, 18.261], [4.976, 6.573, 18.569], [1.854, 7.511, 21.796], [5.311, 8.956, 17.79], [7.103, 8.631, 22.086], [0.082, 3.629, 16.849], [1.672, 0.574, 16.096], [7.228, 6.161, 13.252], [0.562, 1.096, 13.242], [7.381, 7.902, 14.512], [8.614, 9.132, 17.89], [9.227, 5.165, 15.166], [7.41, 6.853, 16.485], [7.209, 0.701, 16.187], [1.986, 6.849, 18.584], [10.044, 4.871, 12.848], [1.961, 5.164, 15.565], [8.734, 10.345, 16.518], [5.176, 10.11, 19.571], [7.098, 3.668, 19.98], [8.652, 5.588, 16.726], [1.632, 9.498, 17.713], [3.559, 7.594, 18.174], [10.382, 8.609, 14.606], [0.892, 10.019, 14.53]]}, "structure_after_r2SCAN": {"cell_angstrom": [10.5, 10.5, 29.0], "elements": "O Si O O O O O O O O O O O Si Si Si O O Si Si O O O O Si Si O Si Si O Si O Si O O O O Si O Si Si O O O Si O O O O O Si O O O O O O O Si O Si O Si O O Si Si Si Si O O O Hf O O Hf Hf O O O O O O O O O O O O Hf O O O Hf O Hf O O O O O O Hf O Hf O O Hf Hf Hf O O Hf O O O Hf Hf O O O O Hf O Hf Hf O Hf O Hf O Hf O O Hf Hf O O O Hf O O O Hf O Sc O Sc Sc O O O O O O O Al Sc O Al O Al Al O", "tags": "01100111000100001100110111110001100100111000001010010110000111100011001111121122222111212221111211212221112211212222112211212122112221122211121211111111111111111111", "positions_angstrom": [[9.02, 7.674, 6.267], [8.691, 9.107, 12.098], [3.03, 6.997, 11.05], [6.569, 7.898, 8.877], [5.704, 0.952, 7.919], [3.312, 8.895, 12.728], [9.218, 8.008, 13.153], [2.589, 1.894, 9.657], [7.184, 9.766, 6.329], [5.627, 4.313, 5.701], [6.888, 3.154, 7.586], [1.256, 3.399, 11.459], [9.786, 10.264, 6.227], [10.114, 6.482, 6.605], [3.222, 9.884, 6.547], [6.782, 3.162, 5.957], [9.544, 10.444, 12.058], [2.053, 6.987, 13.71], [4.653, 4.762, 6.967], [9.652, 3.538, 6.242], [5.754, 6.135, 10.648], [0.794, 5.967, 10.697], [3.261, 10.345, 8.099], [5.852, 2.78, 9.942], [5.834, 5.787, 12.222], [2.211, 6.163, 9.95], [2.192, 9.863, 10.393], [1.844, 6.781, 15.33], [9.175, 4.836, 8.864], [6.327, 1.685, 5.467], [5.993, 0.391, 6.395], [6.918, 10.266, 10.122], [3.048, 10.174, 11.774], [0.166, 2.249, 6.1], [3.303, 5.57, 6.542], [0.325, 7.483, 15.703], [5.41, 5.811, 7.932], [2.508, 6.942, 6.959], [4.614, 10.443, 11.325], [5.471, 2.807, 11.498], [7.652, 8.941, 9.506], [2.224, 7.022, 8.552], [3.272, 8.268, 6.467], [9.987, 6.098, 8.197], [8.67, 9.215, 6.758], [1.891, 0.118, 5.926], [8.472, 8.274, 10.72], [4.352, 3.371, 7.803], [6.295, 1.568, 12.158], [10.084, 5.055, 5.795], [0.534, 0.724, 6.629], [9.548, 4.226, 10.317], [1.067, 7.062, 6.248], [2.232, 0.826, 12.488], [6.114, 4.111, 12.282], [8.748, 9.251, 8.379], [8.274, 3.358, 5.386], [9.363, 3.619, 7.825], [5.638, 2.512, 8.392], [3.889, 3.036, 11.616], [6.206, 0.022, 11.568], [4.529, 6.39, 12.974], [0.161, 4.653, 11.422], [4.597, 10.316, 5.827], [0.81, 0.624, 8.259], [6.348, 6.304, 9.132], [2.621, 3.207, 10.593], [3.206, 7.301, 12.627], [2.168, 0.381, 9.149], [7.698, 5.417, 9.128], [7.056, 9.483, 12.547], [2.804, 4.63, 9.771], [1.333, 10.435, 19.349], [5.119, 1.127, 18.037], [4.833, 3.657, 17.582], [1.27, 0.805, 23.023], [9.853, 2.356, 18.086], [2.989, 8.837, 19.584], [3.019, 7.204, 23.455], [3.018, 10.011, 23.396], [6.517, 10.013, 23.403], [6.52, 1.954, 23.454], [3.019, 4.762, 23.401], [7.868, 1.475, 18.381], [6.68, 6.245, 19.425], [8.502, 9.092, 15.229], [8.259, 4.808, 21.447], [-0.52, 8.789, 19.676], [8.268, 7.53, 21.64], [8.268, 0.808, 23.026], [4.768, 10.056, 21.442], [5.497, 8.916, 14.887], [-0.436, 0.849, 19.606], [6.505, 2.548, 17.122], [9.073, 6.273, 18.024], [1.269, 6.056, 23.028], [7.767, 4.106, 17.57], [2.903, 7.553, 16.259], [8.258, 10.057, 21.441], [1.12, 2.185, 14.718], [6.517, 4.764, 23.409], [4.768, 4.808, 21.446], [4.77, 0.807, 23.027], [1.342, 1.726, 17.953], [4.884, 4.822, 19.31], [9.646, 0.856, 16.601], [3.019, 1.952, 23.453], [-0.48, 3.393, 21.928], [7.83, 3.968, 13.812], [0.007, 7.773, 17.908], [1.267, 4.804, 21.445], [3.252, 0.882, 16.265], [3.021, 8.642, 21.924], [1.27, 2.277, 21.636], [4.769, 7.529, 21.642], [1.266, 10.053, 21.44], [4.904, 10.269, 16.136], [8.221, 4.892, 19.416], [-0.483, 10.012, 23.393], [-0.48, 7.204, 23.453], [3.29, 3.616, 19.658], [9.747, 3.613, 19.71], [-0.48, 8.641, 21.923], [6.516, 9.09, 19.761], [6.519, 3.398, 21.93], [8.376, 10.248, 19.395], [6.52, 7.206, 23.456], [3.02, 3.393, 21.927], [9.209, 2.616, 13.731], [0.239, 3.946, 14.856], [-0.479, 1.953, 23.452], [8.268, 6.058, 23.031], [4.771, 2.28, 21.641], [3.087, 0.916, 19.602], [6.359, 7.67, 18.107], [4.77, 6.057, 23.031], [8.269, 2.281, 21.639], [-0.482, 4.762, 23.398], [6.721, 3.294, 15.251], [3.344, 2.236, 18.123], [4.469, 6.596, 18.431], [1.269, 7.527, 21.638], [4.785, 8.969, 17.657], [6.519, 8.646, 21.927], [-0.253, 3.688, 16.735], [1.189, 0.628, 16.019], [7.063, 6.152, 13.187], [0.332, 1.108, 13.111], [7.052, 7.871, 14.454], [8.015, 9.172, 17.719], [8.862, 5.121, 15.059], [7.003, 6.8, 16.362], [6.693, 0.701, 16.051], [1.527, 6.864, 18.444], [10.161, 4.854, 12.909], [1.683, 5.193, 15.45], [8.233, 10.372, 16.356], [4.636, 10.124, 19.421], [6.537, 3.681, 19.81], [8.249, 5.532, 16.604], [1.077, 9.524, 17.577], [3.087, 7.652, 18.058], [10.066, 8.634, 14.547], [0.562, 10.042, 14.446]]}, "run_times": ["melt and quench of 2 cells with the learned potential PET-MAD, 64 runs (164 atoms): 2,060 to 5,225 s each on 4 vCPUs (AMD EPYC, Intel Xeon).", "r²SCAN relaxation, 128 runs (164 atoms): 98 to 963 s each on 16 vCPUs (AMD EPYC, Intel Xeon).", "HSE06 single point, 4 runs (164 atoms): 377 to 1,376 s each on 16 vCPUs (AMD EPYC, Intel Xeon)."]}